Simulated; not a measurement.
{"formula": "Gd2W3O12", "space_group": "Pbcn", "property": "dielectric response", "method": {"name": "r²SCAN finite displacements for the vibrations and the Born charges, by forces and Berry phases, and HSE06 perturbation theory for the electronic permittivity, at 0 K, in its magnetic order", "program": "dft", "known_error": "In our tests of this method on magnetic insulators in which HSE06 gave a value, most of them with a U, the electronic permittivity was typically 5% from the measured one (12 crystals, whose mean errors reached 10%), and the static one typically 7% (15, many measured at room temperature, whose mean errors reached 21%)."}, "notes": ["Perturbation theory here doesn't take r²SCAN with spin, so the electronic permittivity is HSE06's, on the same structure.", "The indices and the reflectance, at normal incidence, hold well below the gap and above the vibrations, and the polarisability is by Clausius and Mossotti's relation. A single permittivity is a mean over directions, and the single index and the reflectance follow from the mean electronic permittivity. The principal indices are listed lowest first, and the birefringence is their spread.", "Tensors have x along a and y in the plane of a and b, and a Born tensor is that of the atom at its site's listed position, with a row for each direction of the field. An element's sites are numbered in the structure's order.", "The listed frequencies are harmonic, at Γ and transverse, with each degenerate set given once. Stability away from Γ wasn't calculated.", "The values leave out spin–orbit coupling.", "The remaining notes are on the crystal's structure and ground state.", "In a wide-gap oxide of Ti, V, Nb, Ta, Mo or W, the gap in r²SCAN is typically 0 to 15% below the measured edge of absorption, by our tests.", "r²SCAN can choose the wrong magnetic order, or give one to a crystal that really has none."], "caution": "The crystal's structure or ground state is in some doubt; see the notes after the results.", "structure": {"cell": {"a": 14.23, "b": 10.165, "c": 10.266}, "sites": [["Gd", "8d", 0.1178, 0.2508, 0.0312], ["W", "4c", 0, 0.5254, 0.25], ["W", "8d", 0.1425, 0.1095, 0.3853], ["O", "8d", 0.0342, 0.1807, 0.433], ["O", "8d", 0.0614, 0.3741, 0.8628], ["O", "8d", 0.0816, 0.4241, 0.1661], ["O", "8d", 0.1386, 0.0628, 0.9128], ["O", "8d", 0.1607, 0.1401, 0.2169], ["O", "8d", 0.2351, 0.1801, 0.4778]], "relaxed_in": "r²SCAN", "starting_structure": "a calculated one from the Alexandria database"}, "values": {"static_permittivity": 6.32, "electronic_permittivity": 2.59, "ionic_permittivity": 3.74, "refractive_index": 1.61, "principal_refractive_indices": [1.598, 1.611, 1.617], "birefringence": 0.019, "reflectance_below_the_gap": 0.054, "electronic_polarisability_Å3_per_formula_unit": 30.7, "static_permittivity_tensor": [[6.09, 0, 0], [0, 6.35, 0], [0, 0, 6.53]], "electronic_permittivity_tensor": [[2.55, 0, 0], [0, 2.61, 0], [0, 0, 2.59]], "born_charges_e": [{"site": "Gd", "mean": 4.91, "tensor": [[4.81, -0.13, -0.45], [0.07, 5.0, 0.02], [-0.33, -0.47, 4.93]]}, {"site": "W1", "mean": 3.89, "tensor": [[3.26, 0, 0.17], [0, 4.23, 0], [0.19, 0, 4.17]]}, {"site": "W2", "mean": 3.96, "tensor": [[4.13, 0.17, 0.54], [-0.02, 3.91, -0.28], [0.11, -0.42, 3.83]]}, {"site": "O1", "mean": -1.7, "tensor": [[-3.17, 1.07, 0.66], [1.12, -1.14, -0.25], [0.57, -0.23, -0.8]]}, {"site": "O2", "mean": -1.86, "tensor": [[-1.25, 0.78, -0.9], [0.96, -1.87, 1.51], [-1.16, 1.55, -2.47]]}, {"site": "O3", "mean": -1.71, "tensor": [[-1.39, 0.91, 0.74], [1.1, -2.14, -1.18], [0.87, -1.12, -1.6]]}, {"site": "O4", "mean": -1.84, "tensor": [[-0.67, 0.35, 0.18], [0.2, -3.84, -1.04], [0.11, -1.11, -1.02]]}, {"site": "O5", "mean": -1.77, "tensor": [[-0.71, 0.16, -0.2], [0.07, -0.96, 0.92], [0, 0.93, -3.65]]}, {"site": "O6", "mean": -1.93, "tensor": [[-3.4, -1.22, -1.43], [-1.03, -1.09, -0.54], [-1.26, -0.6, -1.3]]}], "infrared_active_frequencies_cm-1": [30, 36, 45, 52, 55, 55, 61, 64, 68, 73, 75, 98, 103, 110, 119, 123, 126, 126, 129, 129, 139, 142, 149, 151, 159, 162, 167, 169, 180, 181, 182, 197, 201, 203, 278, 282, 287, 288, 289, 291, 297, 301, 302, 303, 308, 314, 317, 323, 326, 328, 332, 333, 341, 348, 352, 353, 824, 826, 826, 827, 828, 833, 834, 834, 836, 838, 838, 963, 976, 982, 998, 999, 1000, 1001], "permittivity_that_each_adds": [0.02, 0.1, 0.04, 0.02, 0.01, 0.02, 0.01, 0.0, 0.04, 0.05, 0.03, 0.03, 0.16, 0.07, 0.14, 0.0, 0.0, 0.19, 0.07, 0.0, 0.06, 0.1, 0.07, 0.09, 0.18, 0.0, 0.0, 0.09, 0.46, 0.04, 0.05, 0.26, 0.02, 0.23, 0.01, 0.04, 0.04, 0.0, 0.01, 0.0, 0.0, 0.04, 0.01, 0.02, 0.0, 0.01, 0.0, 0.0, 0.01, 0.0, 0.0, 0.0, 0.0, 0.03, 0.0, 0.0, 0.19, 0.06, 0.27, 0.16, 0.1, 0.01, 0.04, 0.0, 0.0, 0.0, 0.02, 0.01, 0.0, 0.0, 0.0, 0.0, 0.0, 0.0], "other_optical_frequencies_cm-1": [27, 27, 31, 35, 36, 38, 38, 39, 47, 47, 49, 51, 53, 54, 56, 61, 62, 62, 64, 64, 66, 68, 71, 73, 76, 78, 84, 84, 94, 99, 99, 99, 108, 115, 117, 117, 127, 137, 140, 147, 151, 156, 157, 159, 164, 167, 170, 171, 177, 178, 180, 181, 182, 185, 193, 194, 195, 196, 197, 282, 285, 286, 288, 289, 292, 293, 297, 298, 299, 302, 305, 307, 307, 309, 311, 312, 318, 318, 319, 320, 322, 322, 324, 325, 328, 329, 330, 330, 335, 336, 340, 342, 346, 347, 349, 351, 352, 826, 826, 827, 828, 829, 829, 830, 830, 830, 834, 834, 834, 834, 836, 837, 837, 839, 839, 942, 963, 968, 975, 997, 998, 998, 998, 1005, 1006, 1009, 1013], "highest_polar_longitudinal_frequency_cm-1": 1002}, "ground_state": {"method": "r²SCAN", "program": "dft", "energy_above_hull_meV_per_atom": 32, "magnetic_order": "antiferromagnetic", "kind_of_order_is_decided_in_this_method": false}, "notes_on_the_results": {"notes": ["Of the 3.74 that the ions add to the mean permittivity, 0.46 comes from the vibration at 180 cm⁻¹ (kinetic energy 44% Gd, 37% O and 19% W). The lowest vibration that adds 0.1 or more is at 103 cm⁻¹ (75% O and 18% Gd), and adds 0.16. The polar vibrations' mean frequency, weighted by what each adds and taken over inverse squares, is 123 cm⁻¹. That leaves out those under 36 cm⁻¹, which together add only 0.02.", "The lowest optical vibration's kinetic energy is 43% W, 30% O and 28% Gd, and the highest one's 100% O.", "The structure's symmetry forbids piezoelectricity.", "For comparison, the crystal was relaxed again and calculated wholly in PBEsol, with a U of 6.2 eV on W. Its volume there is 0.1% smaller. Its gap on the k-mesh is then 4.05 eV. That gives a mean electronic permittivity of 2.89 and a static one of 6.85, with the lowest vibration at 29 cm⁻¹. That relaxation, and any run in PBEsol with phonons or Berry phases, count in this record's times, but not in its values.", "The remaining notes are on the crystal's structure and ground state.", "The crystal lies 32 meV per atom above another structure of this formula, one from the Materials Project in space group C2/c.", "The magnetic order is undecided, since the lowest states are too close to rank with confidence."]}, "run_times": {"this_property": ["r²SCAN finite-difference Γ-point phonons with their ground state (68 atoms, 8 k-points, spin-polarised): 3.2 h on 16 vCPUs (Intel Xeon).", "r²SCAN single point with Berry-phase polarisation, 52 runs (68 atoms, 18 k-points, spin-polarised): 75 s to 5.5 min each on 16 vCPUs, summing to 2.7 h.", "HSE06 single point (68 atoms, 2 k-points, spin-polarised): 3.1 min on 16 vCPUs (Intel Xeon).", "HSE06 DFPT permittivity and Born charges with their ground state (68 atoms, 2 k-points, further k-points of its own for the field's response, spin-polarised): 52 min on 32 vCPUs (Intel Xeon).", "PBEsol+U single point, 2 runs (68 atoms, spin-polarised): 29 s (8 k-points) and 96 s (36 k-points) on 16 vCPUs (Intel Xeon).", "PBEsol+U relaxation (68 atoms, 8 k-points, spin-polarised, 5 steps): 67 s on 16 vCPUs (Intel Xeon).", "PBEsol+U single point with band energies, 2 runs (68 atoms, 36 k-points, spin-polarised): 2.8 min (bands at 34 k-points) and 5.4 min (bands at 15 k-points) on 16 vCPUs.", "PBEsol+U DFPT Γ-point phonons, permittivity and Born charges with their ground state (68 atoms, 8 k-points, further k-points of its own for the field's response, spin-polarised): 39 min on 16 vCPUs (Intel Xeon).", "Together these used 137 vCPU-hours."]}}